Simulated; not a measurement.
{"formula": "C7H3BrFNO3", "space_group": "P2_1", "property": "effective masses", "method": {"name": "r²SCAN+rVV10 without spin–orbit coupling or phonons, as the bare bands' conductivity masses, averaged over each edge's carriers at 300 K", "program": "The DFT code and BoltzTraP2 26.3.1"}, "notes": ["A carrier's mass is the harmonic mean over directions.", "The distance to the next band is the least at one k-point, among the states within 0.1 eV of the edge.", "A density-of-states mass gives the effective density of states at 300 K, and can lie under the conductivity mass where a band isn't parabolic.", "Values are capped at 50 mₑ. A heavier mass is only rough, and the interpolation's noise can make it far too light.", "Coordinates of k are in the reciprocal axes of the conventional cell.", "The remaining notes are on the crystal's structure and ground state.", "In a crystal of molecules, the gap in r²SCAN+rVV10 was typically 35 to 45% narrower than by G₀W₀ in our tests."], "caution": "Some of these results are doubtful; see the notes after them.", "structure": {"cell": {"a": 4.853, "b": 6.11, "c": 12.881, "beta": 96.82}, "sites": [["C", "2a", 0.0773, 0, 0.3003], ["C", "2a", 0.0902, 0.71, 0.176], ["C", "2a", 0.0984, 0.0885, 0.7757], ["C", "2a", 0.1113, 0.3815, 0.6497], ["C", "2a", 0.1807, 0.9175, 0.2117], ["C", "2a", 0.1976, 0.177, 0.6887], ["C", "2a", 0.3577, 0.0674, 0.1572], ["H", "2a", 0.1437, 0.1612, 0.328], ["H", "2a", 0.1726, 0.9308, 0.8054], ["H", "2a", 0.3646, 0.0432, 0.0734], ["O", "2a", 0.0655, 0.4618, 0.0404], ["O", "2a", 0.4227, 0.677, 0.0639], ["O", "2a", 0.4813, 0.2174, 0.2041], ["N", "2a", 0.1999, 0.6092, 0.0867], ["Br", "2a", 0.2624, 0.4946, 0.5336], ["F", "2a", 0.3812, 0.0635, 0.6415]], "relaxed_in": "r²SCAN+rVV10", "starting_structure": "a measured one from the Crystallography Open Database"}, "values": {"electron_mass_mₑ": 6.9, "electron_masses_by_direction_mₑ": {"along a": 4.4, "along b": 5.1, "normal to the ab plane": "over 50"}, "electron_density_of_states_mass_mₑ": 9.2, "effective_density_of_conduction_states_at_300_K_per_cm3": 7e+20, "conduction_bottom_at": "near k = (0.49, 0.37, −0.1)", "distance_to_the_next_conduction_band_eV": 0.0, "hole_mass_mₑ": 7.1, "hole_masses_by_direction_mₑ": {"along b": 3.6, "along a": 7.0, "normal to the ab plane": "over 50"}, "hole_density_of_states_mass_mₑ": 5.9, "effective_density_of_valence_states_at_300_K_per_cm3": 3.6e+20, "valence_top_at": "zone-boundary point k = (0, 0, 0.5)", "distance_to_the_next_valence_band_eV": 0.12}, "ground_state": {"method": "r²SCAN+rVV10", "program": "dft", "energy_above_hull_meV_per_atom": 501, "magnetic_order": "none"}, "notes_on_the_results": {"notes": ["Electrons, whose edge lies at a point near k = (0.49, 0.37, −0.1): 4.36 mₑ along a, 5.09 along b and 160 normal to the ab plane, with a harmonic mean of 6.95. Their density-of-states mass, with all bands and valleys, is 9.23 mₑ. At the edge's own wavevector, the next band lies 0.06 eV higher. Among the states within 0.1 eV of the edge, that vertical distance falls to zero.", "Holes, whose edge lies at the zone-boundary point k = (0, 0, 0.5): 3.60 mₑ along b, 7.00 along a and 550 normal to the ab plane, with a harmonic mean of 7.10. Their density-of-states mass, with all bands and valleys, is 5.93 mₑ. At the edge's own wavevector, the next band lies 0.18 eV lower. Among the states within 0.1 eV of the edge, that vertical distance falls to about 0.12 eV.", "HSE06 puts the valence top near k = (0.49, 0.37, −0.1), so the holes' masses may differ from these.", "The remaining notes are on the crystal's structure and ground state.", "Its volume ends 5% smaller than in the measured structure from which it began. The calculation leaves out thermal and zero-point expansion."], "on_the_method": {"known_error": "We have no test on crystals of molecules or on bands as narrow as its electrons' and holes', whose masses depend strongly on the functional, and whose real carriers often hop as small polarons."}}, "run_times": {"this_property": ["r²SCAN+rVV10 single point with band energies, 6 runs (32 atoms, 30 k-points): from 6 s (bands at 2 k-points) to 46 s (bands at 320 k-points) on 16 vCPUs (AMD EPYC), summing to 2.9 min.", "BoltzTraP2, band interpolation and Boltzmann transport (32 atoms, 6 bands, 400 irreducible k-points): 4 s on 4 vCPUs (Intel Xeon).", "Together these used 47 vCPU-minutes."]}}